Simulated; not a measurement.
{"formula": "ZrPd7Al2", "space_group": "I4/mmm", "property": "plasma frequency and Fermi velocity", "method": {"name": "r²SCAN", "program": "The DFT code and BoltzTraP2 26.3.1", "known_error": "In our tests on 28 metals, its plasma frequencies missed the measured ones by 13% in the median and were mostly too high, most of all in the magnets Fe and FeSn, at 1.7 and 2.6 times the measured."}, "notes": ["BoltzTraP2 interpolated the bands from 302 irreducible k-points. The sums over the Fermi surface are at 300 K, without spin–orbit coupling. The plasma frequency is Drude's, unscreened. All electrons are taken to have one mean free path λ, which isn't calculated. Correlations that make electrons heavier are left out."], "structure": {"cell": {"a": 4.037, "c": 19.684}, "sites": [["Zr", "2a", 0, 0, 0], ["Pd", "2b", 0, 0, 0.5], ["Pd", "4d", 0, 0.5, 0.25], ["Pd", "8g", 0, 0.5, 0.1003], ["Al", "4e", 0, 0, 0.3247]], "relaxed_in": "r²SCAN", "starting_structure": "a calculated one from the Alexandria database"}, "values": {"plasma_frequency_eV": 3.46, "rms_fermi_velocity_1e5_m_per_s": 4.43, "resistivity_times_mean_free_path_1e-16_ohm_m2": 22.3, "lowest_plasma_frequency_eV": 2.16, "highest_plasma_frequency_eV": 3.95, "resistivity_times_mean_free_path_along_best_axis_1e-16_ohm_m2": 17.5, "resistivity_times_mean_free_path_along_worst_axis_1e-16_ohm_m2": 49.2}, "ground_state": {"method": "r²SCAN", "program": "dft", "energy_above_hull_meV_per_atom": 89, "magnetic_order": "none"}, "notes_on_the_results": {"notes": ["The plasma frequency is 3.95 eV in the ab plane and 2.16 along c, with a root mean square of 3.46. On their own k-mesh, these sums have 0.37 states per eV and atom at the Fermi level.", "The resistivity times λ is 17.5 × 10⁻¹⁶ Ω m² in the ab plane and 49.2 along c, with a harmonic mean of 22.3."]}, "run_times": {"this_property": ["r²SCAN single point with band energies (10 atoms, 288 k-points, bands at 60 k-points): 27 s on 4 vCPUs (Intel Xeon).", "r²SCAN single point with band energies, 4 runs (10 atoms, 288 k-points): from 10 s (bands at 302 k-points) to 20 s (bands at 320 k-points) on 16 vCPUs, summing to 53 s.", "BoltzTraP2, band interpolation and Boltzmann transport, 3 runs (10 atoms, 4 bands): from 7 s (60 irreducible k-points) to 8 s (302 irreducible k-points) on 4 vCPUs (AMD EPYC), summing to 23 s.", "Together these used 17 vCPU-minutes."]}}